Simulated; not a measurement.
{"formula": "Tb3MnB7", "space_group": "Cmcm", "property": "orbital make-up of the electronic states", "method": {"name": "r²SCAN, with Löwdin's projections of the states", "program": "our DFT code", "known_error": "In our tests on 61 crystals, our DFT code and VASP agreed within 0.05 eV on a centre and 1 point on a share nine times in ten, but another choice of orbitals often changes a share by 10 to 60% of itself, and typically moves a centre by 0.1 eV, or by 0.3 for an early metal's d and 0.7 for a metal's p."}, "notes": ["Our DFT code projects the states on free atoms' orbitals, made orthogonal by Löwdin's method, and our own script averages over energy, so counts and shares are approximate.", "A shell's centre is the mean energy of the middle 80% of its filled states, over all its element's atoms, and its marks are the means around their 10% and 90% points. Its count includes its share of the bonds, so a formally empty shell has one too.", "Energies are from the Fermi level, and states are counted down to −12 eV, or −17 for Tb 5d and B 2p. A shell may have gaps between its marks, so its centre is a mean and needn't be a level. Weight in a distant band can pull a mark far out, and the centre too.", "Densities of states are of both spins, and are converged to about 5%, except beside narrow peaks and in dips. Those at the Fermi level are averaged over about 0.1 eV, so beside a steep edge they take in its tail.", "The rest of the states lies in shells that aren't named, such as most elements' outer s, or in no orbital, as between the atoms. Most metals' empty p shells aren't projected on, so their neighbours' counts and shares take in part of that weight.", "The d shell of Tb is wide enough to take in part of the neighbours' states, so its weight in the filled states and at the Fermi level can be too high.", "The remaining notes are on the crystal's structure and ground state.", "Tb is calculated as trivalent, with its 4f electrons held in the core, so their moment and levels are left out. Its PAW file is pslibrary's, regenerated with an added f projector that was set by agreement with VASP.", "r²SCAN can give a metal moments that are too large, or that the real one lacks, and can choose the wrong order."], "caution": "The crystal's structure or ground state is in some doubt; see the notes after the results.", "values": {"filled_shells": {"Tb 5d": {"electrons_per_atom": 2.1, "centre_eV": -3.16, "lower_mark_eV": -8.5, "upper_mark_eV": -0.4}, "Mn 3d": {"electrons_per_atom": 5.7, "centre_eV": -2.52, "lower_mark_eV": -5.2, "upper_mark_eV": -0.8}, "B 2p": {"electrons_per_atom": 2.4, "centre_eV": -3.79, "lower_mark_eV": -8.3, "upper_mark_eV": -1.4}}, "states_at_the_fermi_level_per_eV_per_atom": 0.21, "mean_states_per_eV_per_atom_in_ranges_from_the_fermi_level": {"−1.5 to 0 eV": 0.3, "−0.3 to 0 eV": 0.26, "0 to 0.3 eV": 0.24, "0 to 1.5 eV": 0.32}, "shares_at_the_fermi_level_percent": {"Tb 5d": 45, "Mn 3d": 27, "B 2p": 21, "the rest": 6}, "states_at_the_fermi_level_per_eV_per_atom_of_its_element": {"Tb 5d": 0.34, "Mn 3d": 0.61, "B 2p": 0.069}}, "structure": {"cell": {"a": 3.429, "b": 15.842, "c": 9.376}, "sites": [["Tb", "4c", 0, 0.2436, 0.25], ["Tb", "8f", 0, 0.1053, 0.5605], ["Mn", "4c", 0, 0.0547, 0.25], ["B", "4c", 0, 0.4608, 0.25], ["B", "8f", 0, 0.2725, 0.5333], ["B", "8f", 0, 0.3691, 0.6522], ["B", "8f", 0, 0.478, 0.5982]], "relaxed_in": "r²SCAN", "starting_structure": "a calculated one from the Materials Project"}, "ground_state": {"method": "r²SCAN", "program": "our DFT code", "energy_above_hull_meV_per_atom": 0, "magnetic_order_without_4f_moments": "antiferromagnetic", "kind_of_order_is_decided_in_this_method": false}, "notes_on_the_results": {"notes": ["Within 1.5 eV of the Fermi level the density of states, per eV and atom and averaged over about 0.1 eV, is highest (0.57) at the lower end of that range. Within 1.5 eV of the Fermi level it is lowest (0.20) at −1.00 eV.", "The remaining notes are on the crystal's structure and ground state.", "The magnetic order is undecided, since the lowest states are too close to rank with confidence."]}, "run_times": {"this_property": ["Our DFT code, r²SCAN single point with density of states (44 atoms, 120 k-points, 665-point k-mesh for the density of states, spin-polarised): 6.6 min on 16 vCPUs (AMD EPYC)."]}}